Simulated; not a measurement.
{"formula": "NaCaHCl2", "space_group": "P4/nmm", "property": "relaxed structure and formation energy", "method": {"name": "r²SCAN", "program": "dft", "known_error": "On oxides and halides in our tests, it missed measured formation enthalpies by 0.07 eV per atom and volumes by 1% on average. Its competing phases and elements may have used any of our builds. Put on one zero, their energies agreed within 0.13 meV per atom in nine of ten, but about one magnetic run in fifty ended in another state."}, "notes": ["A learned potential took the relaxation's first steps, and DFT finished it. No distortion of lower symmetry was looked for, except any that an order of spins or orbitals brings, so the crystal may be unstable against one.", "The hull is built from a list of measured and predicted phases of these elements, in the same method. Most of those were relaxed by a learned potential and then loosely by DFT, which in a few left the potential's cell as it was.", "The formation energy leaves out zero-point energy, which matters with so much hydrogen.", "A label such as Cl1 counts that element's sites, in the structure's order.", "The formation energy is relative to bcc Na, fcc Ca, H₂ molecules and Cl₂ molecules.", "Our list of phases has no other structure of this formula, so none was compared.", "The gap in r²SCAN is typically 20 to 30% too narrow, by our tests."], "structure": {"origin_choice": 2, "cell": {"a": 3.835, "c": 12.981}, "sites": [["Na", "2c", 0.25, 0.25, 0.398], ["Ca", "2c", 0.25, 0.25, 0.8989], ["H", "2a", 0.75, 0.25, 0], ["Cl", "2c", 0.25, 0.25, 0.1832], ["Cl", "2c", 0.25, 0.25, 0.6145]], "relaxed_in": "r²SCAN", "before_relaxation": {"source": "a calculated one from the Alexandria database", "space_group": "P4/nmm", "origin_choice": 2, "cell": {"a": 3.859, "c": 13.24}, "sites": [["Na", "2c", 0.25, 0.25, 0.398], ["Ca", "2c", 0.25, 0.25, 0.9011], ["H", "2a", 0.75, 0.25, 0], ["Cl", "2c", 0.25, 0.25, 0.1806], ["Cl", "2c", 0.25, 0.25, 0.6137]]}}, "values": {"formation_energy_eV_per_atom": -1.868, "energy_above_hull_meV_per_atom": 20, "cohesive_energy_eV_per_atom": 3.49, "band_gap_eV": 4.53, "gap_is_direct": true, "least_direct_gap_eV": 4.53, "density_g_per_cm3": 2.35, "volume_Å3_per_atom": 19.09, "magnetic_order": "none", "dimensions_of_bonding": 3, "is_polar": false, "nearest_neighbours_Å": {"Ca–H": 2.32, "Na–Cl": 2.72}, "neighbours": {"Na": "6 Cl (4 at 2.72, 1 at 2.79 and 1 at 2.81 Å) [NaCl₆ octahedron, angles 87 to 93°]", "Ca": "4 H at 2.32 Å and 4 Cl at 2.91 Å", "H": "4 Ca at 2.32 Å", "Cl1": "1 Na at 2.79 Å and 4 Ca at 2.91 Å", "Cl2": "5 Na (4 at 2.72 and 1 at 2.81 Å)"}, "shortest_distances_of_other_pairs_Å": {"Ca–Ca": 3.77, "Na–Na": 3.79}, "lowest_mixture_of_other_formulas": [{"formula": "CaHCl", "space_group": "P4/nmm", "share_of_atoms": 0.6, "formation_energy_eV_per_atom": -1.748, "structure_is_from": "the Materials Project"}, {"formula": "NaCl", "space_group": "Fm-3m", "share_of_atoms": 0.4, "formation_energy_eV_per_atom": -2.098, "structure_is_from": "the Materials Project"}], "energy_above_that_mixture_meV_per_atom": 20}, "notes_on_the_results": {"notes": ["Through its 6 Cl, Na shares edges with 8 Na, and corners with 4 Na (Na–Cl–Na 173°) and 4 Ca. Through its 4 H and 4 Cl, Ca shares faces with 4 Ca, edges with 4 Ca, and corners with 4 Na and 4 Ca.", "No moments survive from a start with parallel spins.", "The band gap is direct, at Z. The valence bands are as high at Γ, to within 0.01 eV."]}, "run_times": {"relaxation_and_ground_state": ["The learned potential PET-MAD, first guess at the structure, which DFT may not use (10 atoms): 21 s on 4 vCPUs (Intel Xeon).", "r²SCAN single point, 2 runs (10 atoms): 10 s (50 k-points, spin-polarised) and 10 s (196 k-points) on 4 vCPUs (Intel Xeon).", "r²SCAN relaxation (10 atoms, 50 k-points, 5 steps): 12 s on 4 vCPUs (Intel Xeon).", "r²SCAN single point with band energies, 2 runs (10 atoms, 50 k-points): 7 s (bands at 6 k-points) and 12 s (bands at 40 k-points) on 4 vCPUs (Intel Xeon).", "Together these used 4.8 vCPU-minutes."]}}